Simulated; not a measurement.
{"formula": "Ge5Si11", "space_group": "P1", "property": "Seebeck coefficient against doping and temperature", "of": {"carriers": "electrons"}, "method": {"name": "Boltzmann equation at a constant relaxation time, on HSE06's bands with spin–orbit coupling, as our own script fitted them to its levels and r²SCAN's", "program": "The DFT code and BoltzTraP2 26.3.1", "known_error": "In our tests on 16 doped crystals with gaps under 1 eV in r²SCAN, it missed 66 measured coefficients by 20 μV/K in the median, and nine in ten by under 70. Our checks add no k-points between the lines that a note describes, so a value can occasionally be off by several times what they show, above all where many bands cross near an edge, as in a supercell."}, "notes": ["Each mass is that of one parabolic band with as many electrons and the same conductivity or Seebeck coefficient. Those are of the electrons alone, and count the undoped crystal's own among them.", "The values without an axis are for grains of all orientations side by side. In so low a symmetry the axes are the conductivity's principal ones, which are found anew at each doping and temperature.", "While one sign of carrier conducts, the coefficient depends on how the relaxation time changes with energy, and not on its length. The second set of values has scattering in proportion to the density of states, which in doped crystals missed measurements by more, nearly always falling short, and sometimes had the wrong sign.", "The highest power factor is sought among the dopings of 10¹⁷ to 10²¹ per cm³ that give the coefficient the carriers' own sign, and leave the Fermi level within 0.5 eV of the gap.", "Doping only moves the Fermi level in the static crystal's bands, which is crude at 10²¹ per cm³. Phonon drag and polarons are left out, and whether the crystal can be so doped or so heated isn't calculated."], "caution": "Some of these results are doubtful; see the notes after them.", "structure": {"cell": {"a": 6.746, "b": 10.303, "c": 10.304, "alpha": 81.78, "beta": 83.73, "gamma": 70.9}, "sites": [["Ge", "1a", 0, 0, 0], ["Ge", "1a", 0.0012, 0.2508, 0.2502], ["Ge", "1a", 0.0026, 0.8747, 0.3741], ["Ge", "1a", 0.3693, 0.6746, 0.7389], ["Ge", "1a", 0.3714, 0.4253, 0.4812], ["Ge", "1a", 0.3719, 0.0438, 0.6136], ["Ge", "1a", 0.4946, 0.4347, 0.6924], ["Ge", "1a", 0.5025, 0.1852, 0.4356], ["Ge", "1a", 0.8723, 0.7317, 0.5513], ["Ge", "1a", 0.8784, 0.3564, 0.674], ["Si", "1a", 0.0007, 0.6251, 0.1264], ["Si", "1a", 0.0001, 0.375, 0.8794], ["Si", "1a", 0.3711, 0.2931, 0.8656], ["Si", "1a", 0.3738, 0.547, 0.1103], ["Si", "1a", 0.3793, 0.17, 0.2312], ["Si", "1a", 0.3799, 0.7965, 0.3584], ["Si", "1a", 0.379, 0.9192, 0.9876], ["Si", "1a", 0.4967, 0.8105, 0.562], ["Si", "1a", 0.4994, 0.3132, 0.0637], ["Si", "1a", 0.4984, 0.0608, 0.8182], ["Si", "1a", 0.5018, 0.9369, 0.188], ["Si", "1a", 0.502, 0.5654, 0.3093], ["Si", "1a", 0.5016, 0.6868, 0.9424], ["Si", "1a", 0.8707, 0.2367, 0.0467], ["Si", "1a", 0.8692, 0.9836, 0.7971], ["Si", "1a", 0.8729, 0.8577, 0.1716], ["Si", "1a", 0.8732, 0.4874, 0.2966], ["Si", "1a", 0.874, 0.608, 0.9261], ["Si", "1a", 0.878, 0.1089, 0.4239], ["Si", "1a", 0.9922, 0.7503, 0.7564], ["Si", "1a", 0.9958, 0.4991, 0.4983], ["Si", "1a", 0.9956, 0.1209, 0.6269]], "relaxed_in": "r²SCAN", "starting_structure": "a calculated one from the Open Quantum Materials Database"}, "values": {"net_doping_per_cm3": [1e+18, 1e+19, 1e+20, 1e+21], "seebeck_coefficient_microvolt_per_K": {"300 K": [-498, -303, -126, -38], "600 K": [-589, -392, -203, -72], "900 K": [-612, -449, -256, -102]}, "seebeck_coefficient_with_scattering_by_density_of_states_microvolt_per_K": {"300 K": [-449, -254, -83, -17], "600 K": [-533, -336, -148, -36], "900 K": [-540, -388, -197, -57]}, "seebeck_coefficient_by_axis_microvolt_per_K": {"best conducting": {"300 K": [-499, -304, -129, -38], "600 K": [-593, -396, -207, -72], "900 K": [-616, -452, -260, -101]}, "second": {"300 K": [-501, -305, -128, -34], "600 K": [-593, -395, -206, -66], "900 K": [-617, -449, -256, -95]}, "third": {"300 K": [-496, -300, -119, -43], "600 K": [-580, -383, -193, -80], "900 K": [-602, -443, -252, -111]}}, "conductivity_over_relaxation_time_1e18_per_ohm_m_s": {"300 K": [0.1, 1.0, 9.7, 62], "600 K": [0.09, 0.89, 8.5, 62], "900 K": [0.082, 0.78, 7.5, 60]}, "conductivity_over_relaxation_time_by_axis_1e18_per_ohm_m_s": {"best conducting": {"300 K": [0.11, 1.1, 10, 71], "600 K": [0.095, 0.94, 9.0, 69], "900 K": [0.088, 0.84, 8.2, 67]}, "second": {"300 K": [0.1, 1.0, 9.8, 67], "600 K": [0.092, 0.91, 8.8, 64], "900 K": [0.085, 0.81, 7.8, 61]}, "third": {"300 K": [0.1, 0.99, 9.2, 49], "600 K": [0.082, 0.82, 7.6, 51], "900 K": [0.073, 0.69, 6.6, 51]}}, "undoped_seebeck_coefficient_microvolt_per_K": {"600 K": null, "900 K": -29}, "undoped_seebeck_coefficient_with_scattering_by_density_of_states_microvolt_per_K": {"600 K": null, "900 K": null}, "undoped_seebeck_coefficient_by_axis_microvolt_per_K": {"best conducting": {"600 K": null, "900 K": -22}, "second": {"600 K": null, "900 K": null}, "third": {"600 K": null, "900 K": null}}, "undoped_conductivity_over_relaxation_time_1e18_per_ohm_m_s": {"600 K": 0.00042, "900 K": 0.023}, "undoped_conductivity_over_relaxation_time_by_axis_1e18_per_ohm_m_s": {"best conducting": {"600 K": 0.00046, "900 K": 0.025}, "second": {"600 K": 0.0004, "900 K": 0.023}, "third": {"600 K": 0.00039, "900 K": 0.022}}, "undoped_carriers_of_each_sign_per_cm3": {"600 K": 2500000000000000.0, "900 K": 1.5e+17}, "fermi_level_above_the_conduction_band_bottom_eV": {"300 K": [-0.08, -0.02, 0.06, 0.28], "600 K": [-0.23, -0.11, 0.03, 0.27], "900 K": [-0.4, -0.22, -0.03, 0.25]}, "conductivity_mass_in_electron_masses": {"300 K": [0.27, 0.27, 0.29, 0.45], "600 K": [0.31, 0.32, 0.33, 0.46], "900 K": [0.36, 0.36, 0.37, 0.47]}, "seebeck_mass_in_electron_masses": {"300 K": [1.0, 1.0, 1.0, 1.3], "600 K": [1.1, 1.1, 1.1, 1.2], "900 K": [1.1, 1.1, 1.1, 1.2]}, "highest_power_factor_over_relaxation_time_1e10_W_per_m_K2_s": {"300 K": 16, "600 K": 37, "900 K": 65}, "doping_at_that_power_factor_per_cm3": {"300 K": 7e+19, "600 K": 2e+20, "900 K": 5e+20}, "seebeck_coefficient_at_that_power_factor_microvolt_per_K": {"300 K": -146, "600 K": -148, "900 K": -143}, "gap_of_these_bands_eV": 1.03}, "ground_state": {"method": "r²SCAN", "program": "dft", "energy_above_hull_meV_per_atom": 7, "magnetic_order": "none"}, "notes_on_the_results": {"notes": ["The bands are r²SCAN's, corrected by a fit to HSE06's own levels at 36 k-points. Near the edges the fit misses a point that is left out of it by about 8 meV, on average.", "The bands have a gap of 1.03 eV, against a gap of 0.70 eV in r²SCAN with spin–orbit coupling.", "Within 0.3 eV of their bottom, the conduction bands have minima at a point near k = (0.42, 0.58, −0.25) (2 valleys), at a point near k = (−0.17, 0.25, 0.42) (2 valleys), at a point near k = (0.42, 0.17, −0.17) (2 valleys), at the zone-boundary point k = (0.5, 0.5, 0.5) (one valley, 0.18 eV higher) and further off at other points. Here k is in the reciprocal axes of the conventional cell. Valleys with a barrier of under 15 meV between them count as one. Where two bands cross, the interpolation can make the crossing look like a valley.", "The sums count the calculated bands' states within 1.2 eV of the band edges, with BoltzTraP2's limit on the Fermi function's argument (fd._FD_XMAX) set to 60. For the second set, our script finds the mean squared velocity at each energy in bins of 0.005 meV, on up to eight randomly shifted k-meshes.", "BoltzTraP2 interpolated the bands from 1,666 k-points that symmetry leaves distinct, and misses further points near the edges by about 4 meV. The crystal's lattice planes lie up to 10.2 Å apart, so each k-point near a band edge was put on a line of 12 across the zone, at right angles to those planes. As a check, the sums were repeated with lines of half as many, and with a Fourier series that is smoother from one line to the next, each time with other random shifts. That changes the given tables of Seebeck coefficients and conductivities by 4% or less, with a coefficient's size taken as at least 86 μV/K and at most 500. Any that it changes by over 5%, or doesn't give, is null, as is an axis's coefficient wherever its conductivity is. So is any mass or power factor that rests on one, or itself changes by over 10%, or whose best doping isn't settled.", "The undoped crystal's own electrons and holes change the coefficient by 10 μV/K or more up to 10¹⁸ per cm³ at 900 K, and the second set's often at heavier doping and lower temperature too. Those values hang on the gap, and on giving electrons and holes the same relaxation time.", "The undoped values hang on the gap, and the coefficient above all on the assumption that electrons and holes have the same relaxation time. At 600 K they hold only for a perfect crystal, since a real one's defects can outnumber so few carriers. At 300 K so few carriers cross the gap that they aren't given.", "The remaining notes are on the crystal's structure and ground state.", "At its size, the gap in r²SCAN is typically 20 to 40% too narrow, by our tests, and can be under half the real one."]}, "run_times": {"this_property": ["r²SCAN+SOC single point with band energies, 15 runs (32 atoms, 32 k-points): from 44 s (bands at 4 k-points) to 3.2 min (bands at 57 k-points) on 16 vCPUs (AMD EPYC), summing to 33 min.", "Gaussian-process model of a hybrid's correction to the bands, 3 runs: 4 to 5 s each on 4 vCPUs (AMD EPYC), summing to 13 s.", "HSE06+SOC single point with band energies, 5 runs (32 atoms, 8 k-points, bands at 6 k-points, light settings): 4.3 to 5.0 min each on 32 vCPUs (AMD EPYC), summing to 23 min.", "r²SCAN+SOC single point with band energies, 18 runs (32 atoms, 32 k-points): from 3.7 min to 17 min (both of those: bands at 62 k-points) on 16 vCPUs (Intel Xeon), summing to 2.6 h.", "BoltzTraP2, band interpolation and Boltzmann transport (32 atoms, 30 bands, 1,666 irreducible k-points): 2.3 min on 16 vCPUs (AMD EPYC).", "BoltzTraP2, band interpolation and Boltzmann transport, 2 runs (32 atoms, 30 bands): 83 s (1,666 irreducible k-points) and 1.8 min (1,438 irreducible k-points) on 4 vCPUs (AMD EPYC).", "BoltzTraP2, band interpolation and search for valleys (32 atoms, 30 bands, 557 irreducible k-points): 26 s on 4 vCPUs (AMD EPYC).", "Together these used 63 vCPU-hours."]}}